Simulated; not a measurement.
{"formula": "LaPd4Sn12", "space_group": "Im-3", "property": "orbital make-up of the electronic states", "method": {"name": "r²SCAN, with Löwdin's projections of the states", "program": "our DFT code", "known_error": "In our tests on 61 crystals, our DFT code and VASP agreed within 0.05 eV on a centre and 1 point on a share nine times in ten, but another choice of orbitals often changes a share by 10 to 60% of itself, and typically moves a centre by 0.1 eV, or by 0.3 for an early metal's d and 0.7 for a metal's p."}, "notes": ["Our DFT code projects the states on free atoms' orbitals, made orthogonal by Löwdin's method, and our own script averages over energy, so counts and shares are approximate.", "A shell's centre is the mean energy of the middle 80% of its filled states, over all its element's atoms, and its marks are the means around their 10% and 90% points. Its count includes its share of the bonds, so a formally empty shell has one too.", "Energies are from the Fermi level, and states are counted down to −12 eV, or −17 for La 5d, Sn 5s and Sn 5p. A shell may have gaps between its marks, so its centre is a mean and needn't be a level. Weight in a distant band can pull a mark far out, and the centre too.", "Densities of states are of both spins, and are converged to about 5%, except beside narrow peaks and in dips. Those at the Fermi level are averaged over about 0.1 eV, so beside a steep edge they take in its tail.", "The rest of the states lies in shells that aren't named, such as most elements' outer s, or in no orbital, as between the atoms. Most metals' empty p shells aren't projected on, so their neighbours' counts and shares take in part of that weight.", "The d shell of La is wide enough to take in part of the neighbours' states, so its weight in the filled states and at the Fermi level can be too high.", "The f shell of La is empty in the free atom, so its count is mixed in from other states, and its weight in the filled states and at the Fermi level depends much on the projection.", "These states are calculated without spin–orbit coupling, which would split Sn 5p.", "The remaining notes are on the crystal's structure and ground state.", "r²SCAN puts grey tin, the reference for Sn, about 0.1 eV per atom too far below white tin, the metal (against the real difference in Mehl et al., arXiv:2010.07168). So a metal's formation energy can be about 0.1 eV too high for each Sn atom, as our fit to measured intermetallics also finds, with a wide scatter. That changes its energy above the hull only where elemental Sn is a competing phase."], "values": {"filled_shells": {"La 5d": {"electrons_per_atom": 2.1, "centre_eV": -2.24, "lower_mark_eV": -7.0, "upper_mark_eV": -0.4}, "La 4f": {"electrons_per_atom": 0.2, "centre_eV": -1.1, "lower_mark_eV": -4.1, "upper_mark_eV": -0.1}, "Pd 4d": {"electrons_per_atom": 9.3, "centre_eV": -3.68, "lower_mark_eV": -5.1, "upper_mark_eV": -2.4}, "Sn 5s": {"electrons_per_atom": 1.5, "centre_eV": -7.06, "lower_mark_eV": -9.6, "upper_mark_eV": -2.4}, "Sn 5p": {"electrons_per_atom": 2.5, "centre_eV": -2.79, "lower_mark_eV": -7.1, "upper_mark_eV": -0.5}}, "states_at_the_fermi_level_per_eV_per_atom": 0.47, "mean_states_per_eV_per_atom_in_ranges_from_the_fermi_level": {"−1.5 to 0 eV": 0.54, "−0.3 to 0 eV": 0.43, "0 to 0.3 eV": 0.49, "0 to 1.5 eV": 0.42}, "shares_at_the_fermi_level_percent": {"Sn 5p": 74, "Sn 5s": 7, "La 5d": 6, "Pd 4d": 5, "La 4f": 3, "the rest": 5}, "states_at_the_fermi_level_per_eV_per_atom_of_its_element": {"La 5d": 0.45, "La 4f": 0.27, "Pd 4d": 0.089, "Sn 5s": 0.049, "Sn 5p": 0.49}}, "structure": {"cell": {"a": 9.447}, "sites": [["La", "2a", 0, 0, 0], ["Pd", "8c", 0.25, 0.25, 0.25], ["Sn", "24g", 0, 0.16, 0.3453]], "relaxed_in": "r²SCAN", "starting_structure": "a calculated one from the Alexandria database"}, "ground_state": {"method": "r²SCAN", "program": "our DFT code", "energy_above_hull_meV_per_atom": 33, "magnetic_order": "none"}, "notes_on_the_results": {"notes": ["Within 1.5 eV of the Fermi level the density of states, per eV and atom and averaged over about 0.1 eV, is highest (1.72) at the upper end of that range. Within 1.5 eV of the Fermi level it is lowest (0.19) at +0.80 eV."]}, "run_times": {"this_property": ["Our DFT code, r²SCAN single point with density of states (17 atoms, 6×6×6 k-mesh, 10×10×10 k-mesh for the density of states): 31 s on 16 vCPUs (Intel Xeon)."]}}